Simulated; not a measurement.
{"material": "HfO2 with Sc on 6.25% of the cation sites, compensating vacancies on 1.56% of the O sites and uncompensated vacancies on 1.56% of the O sites, stress-free", "series": ["HfO2 with 2 Sc on cation sites, 1 anion vacancy and n uncompensated anion vacancies, in a cell of 32 formula units, stress-free: the number n changes", "Fluorite oxides with 2 Sc on cation sites, 1 anion vacancy and 1 uncompensated anion vacancy, in a cell of 32 formula units, stress-free: the host changes", "HfO2 with 2 X on cation sites, 1 anion vacancy and 1 uncompensated anion vacancy, in a cell of 32 formula units, stress-free: the element X changes"], "method": "Plane-wave PAW DFT in our DFT code, with static nuclei, in a neutral periodic cell of 32 formula units, Hf30Sc2O62. Structures were searched with the learned potential PET-MAD, which also proposed the steps, and relaxed on r²SCAN+rVV10's forces at the k-point (¼, ¼, ¼). Values in r²SCAN, PBEsol and LDA are each relaxed again in that functional, on its own lattice, and HSE06's are single points on the r²SCAN+rVV10 structures. Energies, gaps and charges are taken on four k-points that include Γ, after a search for lower electronic states, which also tries spin in the main method, and in the others if the gap is narrow. A gap is between the last filled and the first empty level there, a defect's included. The smooth cutoff is centred at 570 eV, or 510 eV in HSE06. The cell's edges are free and its angles held. The polar phase's long axis is a, its polar and spacer layers alternate along b, and its polar axis is c. Space groups are those of the pure oxides. The starting state was tested for a plateau by relaxing its atoms further, towards 0.001 eV/Å, and then its cell if they moved, and any fall of over 0.5 meV per formula unit was kept. The reversed states and any minimum on a route weren't tested so. The cations are in one fixed quasi-random arrangement. Coordinations are Hoppe's effective ones, with their weighted bond lengths. The dopants' and vacancies' sites aren't searched again in the reversed state, so it can differ in energy. Uniform reversal is a climbing elastic band on which the rows of anions along c are held in step, as is the ions' net shift along a and b. The atoms are otherwise free. A barrier is its top over the starting state. That top wasn't tested for a second unstable direction, so a lower way may lie beside it. The polarisation is half the charge that a reversal moves along c, by Berry phases. Those phases, and the images' and the reversed state's energies, are at (¼, ¼, ¼). The steepest slope is the field along c at which the band's own path would run downhill throughout. Nothing is relaxed in a field, so it only estimates the intrinsic coercive field. Real films switch by nuclei and moving walls, at lower fields. The free path holds no atoms, and its barrier depends on the cell's size. It was searched with PET-MAD, on which its way between the saddles rests. The other methods have only the saddle that is highest in the main one. PET-MAD would relax an uncompensated vacancy as a charged one, so it searched with those filled, and DFT refined the summits with them empty. So a path that begins at such a vacancy wasn't looked for.", "known_errors": ["The checks against measurements give mean differences, for r²SCAN+rVV10 unless another method is named. Our marks were set beforehand. A value's is in brackets, and changes between compositions or stresses have to be within 50% of their size, with 80% going the right way.", "The polarisation by the tetragonal route, against spontaneous ones inferred from Y-doped HfO2 films: 12% off on 3 values (mark 20%). This met our marks.", "That polarisation, against √3 times the remanent one of (111) HfO2 films with Ce, Y or Zr: 2.1 times as large on 5 values (mark 20%); the changes are 46% off; 2 of 2 go the right way. This missed our marks. A remanent value counts only the part of a film that is polar and switches.", "The steepest slope of a uniform reversal's energy against its polarisation, on the route where it's least, against the coercive fields along c of (111) HfO2 films with Ce, Y or Zr: 7.7 times as large on 5 values (mark 50%). This missed our marks. Films switch by nuclei and moving walls.", "Barriers have no measured values. Other dopants weren't checked, nor the effects of vacancies or strain.", "VASP's r²SCAN+rVV10 differs by 4% on 22 barriers (of 74 meV per formula unit on average).", "In undoped crystals, on 24 barriers (of 106 meV per formula unit on average), the differences from the RPA are 5% for r²SCAN+rVV10, 7% for r²SCAN, 5% for PBEsol, 9% for LDA and 12% for HSE06.", "The free path is searched twice, the second time harder, and the lower sound one is kept. ", "Our DFT code warns that the Berry phases' mesh is coarse, but 2×2×4 k-points changed 15 polarisations by 0.3% at most.", "Another quasi-random arrangement of the dopants changed 48 uniform barriers by 11% on average, and 37 meV per formula unit at most."], "doubts": ["Some of these results are doubtful; see the notes after them."], "starting_state": {"r²SCAN+rVV10": {"a_b_c_A": [5.22, 5.013, 5.048], "volume_per_cation_site_A3": 33.03, "by_element": {"Sc": {"coordination": 6.2, "bond_A": 2.134, "bader_charge_e": 2.11}, "Hf": {"coordination": 6.6, "bond_A": 2.127, "bader_charge_e": 2.69}, "O": {"coordination": 3.4, "bond_A": 2.126, "bader_charge_e": -1.37}}, "mean_anion_shifts_from_fluorite_A": {"tetragonal_along_a": 0.345, "polar_along_c": 0.276, "antipolar_along_c": 0.28}}, "gap_eV": {"r²SCAN+rVV10": 1.74, "HSE06": 2.4}}, "uniform_reversal": {"by the tetragonal structure": {"motion": "The threefold oxygens go back through their fluorite sites, and the same layers end polar.", "barrier_meV_per_formula_unit": {"r²SCAN+rVV10": 71.1, "LDA": 65.6, "HSE06": 65.9}, "polarisation_uC_per_cm2": {"r²SCAN+rVV10": 50.4, "r²SCAN": 48.7, "PBEsol": 50.9, "LDA": 53.2}, "steepest_slope_as_a_field_there_and_back_MV_per_cm": {"r²SCAN+rVV10": [16.6, 14.6], "LDA": [15.6, 14.5]}, "reversed_state's_energy_meV_per_formula_unit": {"r²SCAN+rVV10": 14.9, "r²SCAN": 14.7, "PBEsol": 13.7, "LDA": 14.1}, "no_field": "In r²SCAN and PBEsol the band takes another way, or is too irregular for one.", "r²SCAN+rVV10": {"tetragonal_minimum": "yes", "anions'_mean_travel_against_the_cations_A": 0.553, "effective_charge_of_an_anion_over_that_travel_e": -1.94, "images": {"charge_switched_uC_per_cm2": [0.0, 5.7, 11.7, 19.6, 30.6, 37.8, 46.1, 59.4, 70.7, 79.7, 87.5, 94.5, 100.8], "energy_meV_per_formula_unit": [0.0, 7.0, 25.3, 50.1, 62.9, 60.4, 57.6, 64.7, 71.1, 62.8, 42.4, 22.7, 14.9], "largest_force_left_eV_per_A": 0.08}}, "top": {"r²SCAN+rVV10": {"a_b_c_A": [5.183, 5.046, 5.052], "volume_per_cation_site_A3": 33.04, "by_element": {"Sc": {"coordination": 6.1, "bond_A": 2.129, "bader_charge_e": 2.12}, "Hf": {"coordination": 6.3, "bond_A": 2.124, "bader_charge_e": 2.69}, "O": {"coordination": 3.3, "bond_A": 2.125, "bader_charge_e": -1.37}}, "mean_anion_shifts_from_fluorite_A": {"tetragonal_along_a": 0.281, "polar_along_c": -0.105, "antipolar_along_c": -0.083}}, "gap_eV": {"r²SCAN+rVV10": 1.78, "HSE06": 2.49}}}, "with the layers changing roles": {"motion": "The spacer layers turn polar as the polar ones turn into spacers. Halfway is the Pbcn structure, or the tetragonal one where the antipolar shift vanishes.", "barrier_meV_per_formula_unit": {"r²SCAN+rVV10": 106.9, "r²SCAN": 81.5, "HSE06": 66.9}, "HSE06_along_the_band": {"about": "The r²SCAN+rVV10 top is image 8, where the start is 0. HSE06 was run on each inner image whose r²SCAN+rVV10 energy over the start is positive and exceeds 80% of HSE06's at that top, and its highest counts as its top. Its own path wasn't relaxed.", "energy_by_image_meV_per_formula_unit": {"2": 35.7, "3": 55.0, "4": 50.8, "5": 43.4, "6": 44.9, "7": 56.2, "8": 66.5, "9": 66.9, "10": 43.2}}, "another_way": "In r²SCAN+rVV10 this band keeps an antipolar shift halfway, as the Pbcn structure does. A second band to the same state, begun by the tetragonal structure, has a barrier of 69.4 meV per formula unit. So this route's other values aren't for the lowest way to that state.", "polarisation_uC_per_cm2": {"r²SCAN+rVV10": 53.9, "r²SCAN": 52.1, "PBEsol": 54.3, "LDA": 56.6}, "steepest_slope_as_a_field_there_and_back_MV_per_cm": {"r²SCAN+rVV10": [17.8, 14.4], "r²SCAN": [14.7, 12.2]}, "reversed_state's_energy_meV_per_formula_unit": {"r²SCAN+rVV10": 10.6, "r²SCAN": 10.6, "PBEsol": 10.1, "LDA": 9.9}, "no_field": "In PBEsol and LDA the band takes another way, or is too irregular for one.", "antipolar_shift_near_halfway_A": {"r²SCAN+rVV10": 0.32, "r²SCAN": 0.36, "PBEsol": 0.01, "LDA": 0.01}, "r²SCAN+rVV10": {"anions'_mean_travel_against_the_cations_A": 0.554, "effective_charge_of_an_anion_over_that_travel_e": -2.07, "images": {"charge_switched_uC_per_cm2": [0.0, 9.3, 20.8, 32.1, 41.7, 45.5, 49.7, 51.9, 56.6, 67.8, 81.3, 95.1, 107.8], "energy_meV_per_formula_unit": [0.0, 15.2, 55.8, 89.3, 99.4, 98.2, 99.1, 104.0, 107.1, 93.9, 57.3, 25.6, 10.6], "largest_force_left_eV_per_A": 0.07}}, "top": {"r²SCAN+rVV10": {"a_b_c_A": [5.465, 5.003, 5.117], "volume_per_cation_site_A3": 34.97, "by_element": {"Sc": {"coordination": 5.4, "bond_A": 2.087, "bader_charge_e": 2.12}, "Hf": {"coordination": 5.7, "bond_A": 2.083, "bader_charge_e": 2.69}, "O": {"coordination": 2.9, "bond_A": 2.084, "bader_charge_e": -1.37}}, "mean_anion_shifts_from_fluorite_A": {"tetragonal_along_a": 0.454, "polar_along_c": -0.035, "antipolar_along_c": 0.291}}, "gap_eV": {"r²SCAN+rVV10": 1.64, "HSE06": 2.27}}}, "across the cation planes": {"motion": "The threefold oxygens go on through a plane of cations, by the Pbcm structure. That moves charge the opposite way to the other two routes.", "barrier_meV_per_formula_unit": {"r²SCAN+rVV10": 166.4, "r²SCAN": 179.1, "PBEsol": 164.9, "LDA": 160.3, "HSE06": 196.7}, "polarisation_uC_per_cm2": {"r²SCAN+rVV10": 67.4, "r²SCAN": 68.6, "PBEsol": 67.1, "LDA": 66.9}, "steepest_slope_as_a_field_there_and_back_MV_per_cm": {"r²SCAN+rVV10": [17.8, 17.2], "r²SCAN": [19.4, 18.1], "PBEsol": [18.4, 17.6], "LDA": [18.2, 17.6]}, "reversed_state's_energy_meV_per_formula_unit": {"r²SCAN+rVV10": 11.9, "r²SCAN": 11.7, "PBEsol": 11.1, "LDA": 11.7}, "r²SCAN+rVV10": {"anions'_mean_travel_against_the_cations_A": 0.707, "effective_charge_of_an_anion_over_that_travel_e": -2.03, "images": {"charge_switched_uC_per_cm2": [0.0, 7.3, 18.0, 32.3, 49.4, 68.1, 87.3, 104.5, 118.5, 128.5, 134.9], "energy_meV_per_formula_unit": [0.0, 9.4, 42.0, 94.3, 145.2, 166.3, 145.2, 96.0, 46.6, 18.6, 11.9], "largest_force_left_eV_per_A": 0.07}}, "top": {"r²SCAN+rVV10": {"a_b_c_A": [5.254, 4.981, 4.924], "volume_per_cation_site_A3": 32.22, "by_element": {"Sc": {"coordination": 5.4, "bond_A": 2.086, "bader_charge_e": 2.1}, "Hf": {"coordination": 6.1, "bond_A": 2.113, "bader_charge_e": 2.67}, "O": {"coordination": 3.1, "bond_A": 2.1, "bader_charge_e": -1.36}}, "mean_anion_shifts_from_fluorite_A": {"tetragonal_along_a": 0.366, "polar_along_c": 0.618, "antipolar_along_c": 0.618}}, "gap_eV": {"r²SCAN+rVV10": 1.41, "HSE06": 2.0}}}}, "easiest_uniform_route": {"r²SCAN+rVV10": "with the layers changing roles or by the tetragonal structure (within 2 meV)", "note": "r²SCAN+rVV10 counts the second band with the layers changing roles. The other methods have only the first bands."}, "lowest_free_path_found": {"search": "PET-MAD relaxed 14 paths, towards 3 reversed states. The one that was kept, by its r²SCAN+rVV10 top, began as the route across the cation planes, taken by single rows of oxygen. It has 6 high summits in PET-MAD, of which r²SCAN+rVV10 refined 2. No path began from the second, lower band with the layers changing roles, which might have led to a lower one.", "barrier_meV_per_formula_unit": {"r²SCAN+rVV10": 52.0, "r²SCAN": 56.8, "PBEsol": 50.5, "LDA": 49.1, "HSE06": 62.1}, "PET-MAD": {"deepest_well_on_the_way_under_both_polar_states_meV_per_formula_unit": 8}, "r²SCAN+rVV10": {"barrier_eV_per_cell": 1.66, "barrier_over_the_lowest_uniform_one": 0.75, "rows_of_oxygen_at_the_top": {"under a fifth of the way": 6, "on their way": 2, "over four fifths of the way": 0}}, "top": {"r²SCAN+rVV10": {"a_b_c_A": [5.214, 4.985, 5.038], "volume_per_cation_site_A3": 32.74, "by_element": {"Sc": {"coordination": 5.8, "bond_A": 2.112, "bader_charge_e": 2.1}, "Hf": {"coordination": 6.5, "bond_A": 2.126, "bader_charge_e": 2.68}, "O": {"coordination": 3.4, "bond_A": 2.122, "bader_charge_e": -1.36}}, "mean_anion_shifts_from_fluorite_A": {"tetragonal_along_a": 0.355, "polar_along_c": 0.414, "antipolar_along_c": 0.423}}, "gap_eV": {"r²SCAN+rVV10": 1.78, "HSE06": 2.46}}}, "changes": {"from": "HfO2 with Sc on 6.25% of the cation sites and compensating vacancies on 1.56% of the O sites, stress-free", "the barrier to uniform reversal by the tetragonal structure, in meV per formula unit": {"r²SCAN+rVV10": 4.6, "LDA": 6.3, "HSE06": 3.2, "methods_agree_on_the_sign": "yes among these, but there is no value in r²SCAN and PBEsol"}, "the barrier to uniform reversal with the layers changing roles, in meV per formula unit": {"r²SCAN+rVV10": 6.5, "r²SCAN": 7.9, "HSE06": 7.1, "methods_agree_on_the_sign": "yes among these, but there is no value in PBEsol and LDA", "note": "The other case's record lists a doubt on this."}, "the barrier to uniform reversal across the cation planes, in meV per formula unit": {"r²SCAN+rVV10": 0.1, "r²SCAN": 1.6, "PBEsol": -1.1, "LDA": -2.3, "HSE06": 2.9, "methods_agree_on_the_sign": "no"}, "the barrier on the lowest free path found, in meV per formula unit": {"r²SCAN+rVV10": -1.4, "r²SCAN": -1.1, "PBEsol": -1.6, "LDA": -1.8, "methods_agree_on_the_sign": "too close to tell"}, "the polarisation that reverses by the tetragonal structure, in μC/cm²": {"r²SCAN+rVV10": 0.1, "r²SCAN": 0.0, "PBEsol": 0.2, "LDA": 0.2, "methods_agree_on_the_sign": "too close to tell"}, "the polarisation that reverses across the cation planes, in μC/cm²": {"r²SCAN+rVV10": -0.1, "r²SCAN": 0.1, "PBEsol": -0.1, "LDA": -0.1, "methods_agree_on_the_sign": "too close to tell"}}, "r²SCAN+rVV10_structure_at_the_top_by_the_tetragonal_structure": {"cell_A": [[10.366, 0.0, 0.0], [0.0, 10.093, 0.0], [0.0, 0.0, 10.104]], "fractional_positions": {"Sc": "0.9895 0.0060 0.0308; 0.2478 0.5156 0.2881", "Hf": "0.9920 0.0049 0.5261; 0.0104 0.2513 0.2700; 0.0039 0.2489 0.7792; 0.9971 0.5055 0.0295; 0.9928 0.5012 0.5226; 0.0089 0.7529 0.2688; 0.0075 0.7497 0.7796; 0.2562 0.0034 0.2745; 0.2567 0.9950 0.7678; 0.2347 0.2306 0.0104; 0.2378 0.2493 0.5249; 0.2560 0.5043 0.7782; 0.2447 0.7459 0.0255; 0.2388 0.7450 0.5264; 0.4938 0.0034 0.0242; 0.5011 0.0059 0.5200; 0.5081 0.2399 0.2871; 0.4980 0.2498 0.7756; 0.5110 0.5090 0.0145; 0.4934 0.5012 0.5199; 0.5018 0.7447 0.2724; 0.5039 0.7513 0.7672; 0.7594 0.0015 0.2756; 0.7611 0.0075 0.7769; 0.7370 0.2481 0.0312; 0.7425 0.2484 0.5278; 0.7563 0.5037 0.2761; 0.7614 0.5101 0.7760; 0.7455 0.7548 0.0238; 0.7459 0.7494 0.5255", "O": "0.1421 0.1180 0.1494; 0.1011 0.1212 0.3960; 0.1465 0.1136 0.6451; 0.1060 0.1160 0.8985; 0.1120 0.3667 0.1298; 0.1536 0.3690 0.3874; 0.0845 0.3577 0.6283; 0.1583 0.3577 0.8741; 0.1452 0.6206 0.1471; 0.1018 0.6240 0.3985; 0.1466 0.6116 0.6469; 0.1076 0.6129 0.8969; 0.0963 0.8645 0.1278; 0.1628 0.8663 0.3818; 0.0901 0.8624 0.6302; 0.1664 0.8518 0.8733; 0.3899 0.1470 0.1432; 0.3562 0.1343 0.3992; 0.3984 0.1247 0.6502; 0.3531 0.1205 0.8944; 0.4042 0.3902 0.3710; 0.3411 0.3775 0.6413; 0.3986 0.3722 0.9120; 0.3971 0.6092 0.1503; 0.3565 0.6413 0.4020; 0.3965 0.6225 0.6512; 0.3603 0.6269 0.8999; 0.3446 0.8847 0.1320; 0.4151 0.8953 0.3731; 0.3459 0.8764 0.6318; 0.4116 0.8832 0.8829; 0.6400 0.1168 0.1568; 0.6459 0.1150 0.6444; 0.6010 0.1287 0.9021; 0.5801 0.3621 0.1333; 0.6570 0.3584 0.3798; 0.5854 0.3607 0.6314; 0.6547 0.3779 0.8871; 0.6505 0.6175 0.1414; 0.6033 0.6153 0.3915; 0.6469 0.6158 0.6419; 0.6107 0.6294 0.8911; 0.5904 0.8611 0.1306; 0.6577 0.8686 0.3848; 0.5926 0.8621 0.6296; 0.6589 0.8758 0.8856; 0.8891 0.1392 0.1506; 0.8459 0.1290 0.4024; 0.8966 0.1366 0.6478; 0.8499 0.1453 0.8960; 0.8438 0.3895 0.1289; 0.9063 0.3857 0.3785; 0.8361 0.3937 0.6294; 0.9130 0.3974 0.8779; 0.8972 0.6328 0.1490; 0.8516 0.6311 0.3980; 0.8982 0.6371 0.6470; 0.8590 0.6403 0.8986; 0.8442 0.8863 0.1334; 0.9117 0.8873 0.3802; 0.8395 0.8934 0.6273; 0.9120 0.8950 0.8759"}}, "notes_on_the_results": {"doubts": ["In r²SCAN the band by the tetragonal structure settled on another way than in r²SCAN+rVV10, so its top (70.0 meV per formula unit) isn't counted as this route's barrier.", "In PBEsol the band by the tetragonal structure settled on another way than in r²SCAN+rVV10, so its top (67.4 meV per formula unit) isn't counted as this route's barrier.", "In PBEsol the band with the layers changing roles settled on another way than in r²SCAN+rVV10, so its top (65.5 meV per formula unit) isn't counted as this route's barrier.", "In LDA the band with the layers changing roles settled on another way than in r²SCAN+rVV10, so its top (62.5 meV per formula unit) isn't counted as this route's barrier."]}, "run_times": ["tighter r²SCAN+rVV10 relaxations of the phases in our DFT code, 5 runs (94 atoms): 83 to 240 s each on 8 vCPUs (Intel Xeon).", "one route's r²SCAN+rVV10 relaxations and elastic bands in our DFT code, with starts and steps from PET-MAD, 4 runs (94 atoms): 1,320 to 2,878 s each on 8 vCPUs (AMD EPYC).", "a search for paths with PET-MAD, and its r²SCAN+rVV10 saddles in our DFT code, 2 runs (94 atoms): 666 to 1,222 s each on 16 vCPUs (AMD EPYC).", "r²SCAN+rVV10 single points in our DFT code, with a search for lower electronic states and Bader charges (94 atoms): 4,212 s on 16 vCPUs (Intel Xeon).", "the phases, bands and saddle relaxed again in r²SCAN, in our DFT code, with steps from PET-MAD (94 atoms): 2,831 s on 8 vCPUs (AMD EPYC).", "tighter r²SCAN relaxations of the phases in our DFT code (94 atoms): 242 s on 8 vCPUs (AMD EPYC).", "r²SCAN single points in our DFT code, with a search for lower electronic states (94 atoms): 335 s on 16 vCPUs (AMD EPYC).", "the phases, bands and saddle relaxed again in PBEsol, in our DFT code, with steps from PET-MAD (94 atoms): 3,954 s on 8 vCPUs (AMD EPYC).", "tighter PBEsol relaxations of the phases in our DFT code (94 atoms): 195 s on 8 vCPUs (AMD EPYC).", "PBEsol single points in our DFT code, with a search for lower electronic states (94 atoms): 317 s on 16 vCPUs (Intel Xeon).", "the phases, bands and saddle relaxed again in LDA, in our DFT code, with steps from PET-MAD (94 atoms): 2,620 s on 8 vCPUs (AMD EPYC).", "tighter LDA relaxations of the phases in our DFT code (94 atoms): 363 s on 8 vCPUs (Intel Xeon).", "LDA single points in our DFT code, with a search for lower electronic states (94 atoms): 106 s on 16 vCPUs (AMD EPYC).", "HSE06 single points in our DFT code, with a search for lower electronic states (94 atoms): 4,812 s on 16 vCPUs (AMD EPYC).", "r²SCAN+rVV10 single points in our DFT code, with a search for lower electronic states and Berry phases (94 atoms): 867 s on 16 vCPUs (AMD EPYC).", "r²SCAN single points in our DFT code, with a search for lower electronic states and Berry phases (94 atoms): 2,072 s on 16 vCPUs (Intel Xeon).", "PBEsol single points in our DFT code, with a search for lower electronic states and Berry phases (94 atoms): 438 s on 16 vCPUs (Intel Xeon).", "LDA single points in our DFT code, with a search for lower electronic states and Berry phases (94 atoms): 284 s on 16 vCPUs (AMD EPYC 9R45).", "r²SCAN+rVV10 single points in our DFT code, with a search for lower electronic states (94 atoms): 291 s on 8 vCPUs (Intel Xeon).", "HSE06 single points in our DFT code, with a search for lower electronic states (94 atoms): 145 s on one H100."]}